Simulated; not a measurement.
{"material": "amorphous ZrO₂", "defect": "Ge in place of Zr", "method": "These results are calculated by density functional theory, in the hybrid HSE06 unless a key names another functional. The film is modelled by 6 periodic cells, with no surface, which were chosen from 12 for a low energy and a wide gap. First the learned potential PET-MAD-S 1.6 quenched them from the melt at about 70 K/ps, with springs to keep hot anions from pairing. r²SCAN then aged each by keeping whichever of over 100 local disturbances lowered it, and r²SCAN+rVV10 relaxed it to zero stress. Plain r²SCAN then relaxed its atoms once more. Each site is a random Zr atom of a cell. The film only relaxes about the defect, and isn't melted or annealed with it, so an impurity that was there during growth may be bonded otherwise. Our plane-wave PAW DFT code relaxed each charge at fixed volume and spin, first in r²SCAN (500 eV) from distorted starts and from the neighbouring charges' structures, and then in HSE06 (450 eV) from the best of those, at Γ. Spin–orbit coupling and zero-point motion are left out. Charged cells have Kumagai and Oba's correction, and vertical levels that of Gake et al., both in our own code, with the film's dielectric constants from perturbation theory in r²SCAN, at Γ in one to three of its cells.", "known_error": "In our tests, mostly on vacancies, H and main-group guests in oxides and nitrides, a site's thermodynamic level in HSE06 moved by 0.05 eV in VASP at the same structures (root mean square), by 0.2 in a cell four times as large, and by 0.2 with 60% more starts, which moved a mean of six sites by 0.1. Most hardly moved, and a few by 1 eV or more. Those starts moved HSE06's vertical levels by 0.4 eV, and formation energies in both HSE06 and r²SCAN by 0.2, apart from two sites in Si₃N₄. Where we compared them, HSE06's gaps of such cells lay from about 1.5 eV under measured ones (SiO₂ and AlN) to about 1 over (Nb₂O₅), so whether a level near an edge is in a real film's gap isn't settled.", "check_against_measurements": "In HSE06, eleven vertical levels in amorphous oxides were 0.9 eV from measured absorption, photoemission and detrapping energies (root mean square), which misses our bar of 0.6, though an absorption also has the attraction that these leave out. The error in a change was 1.2 eV, against 2.1 for predicting none. HSE06's thermodynamic levels in two silicate glasses failed against redox potentials in melts: under 80% of pairs were in order, and changes were worse than predicting none. A melt compensates each charge and these cells don't, and the errors follow the defect's charge, by about 1 eV for each unit.", "definitions": "A level is the Fermi level at which two relaxed charges are equal in energy, whatever barrier lies between them. A vertical level keeps the atoms of its first charge, and has no attraction between electron and hole. Each method's edges are its own highest filled and lowest empty levels of the same cell with nothing added. They can be tail states, and they and the film's own traps can lie on the miscoordinated atoms that a fast quench leaves. U is the level at which a charge gains an electron less that at which it loses one. It is given only at sites where every carrier is on or beside the defect, and the spin on the Ge changes in both steps with no bond between anions made or broken, so its mean needn't be the difference of the mean levels. A carrier counts as spread if under about half of it lies in a sphere of 15 atoms' volume. So small a cell can't hold a shallow, hydrogen-like state. A state with no unpaired electron is spin-restricted. Each method has its own state of each charge, which is the lowest that it found, except that one with a spread carrier has to be 0.7 eV lower to count, and one with a carrier trapped elsewhere 0.5 eV. Charges that weren't tried can be lower, as the film itself can trap further carriers. A bond is any contact within 0.45 Å of the covalent radii's sum that no third atom bridges at over 80°. Formation energies have the Fermi level at the method's own valence edge, and exchange atoms with Ge and ω-Zr. They leave out what the glass itself gained, where undoing the defect shows a gain. If the Ge held all the change, its formal valence would be the charge plus 4. An atom's spin or share is that in its Voronoi cell.", "charges_tried": ["+1", "0", "−1", "−2"], "site": "2 of 6", "place_angstrom": [4.92, 5.52, 9.45], "bonds_of_the_Zr_that_was_there_in_r2scan": "O at 2.05, O at 2.09, O at 2.14, O at 2.15, O at 2.19, O at 2.23, O at 2.27 Å", "the_host_cells_atoms_by_number_of_bonds_in_r2scan": {"O": {"2": 3, "3": 43, "4": 26}, "Zr": {"5": 1, "6": 15, "7": 16, "8": 4}}, "structure_before_relaxing_made_from_the_r2scan_host": {"lattice_angstrom": [[10.861, 0.151, -0.11], [0.15, 10.76, 0.045], [-0.113, 0.045, 11.464]], "positions_angstrom": {"O1": [0.73, 4.31, 7.29], "O2": [6.19, 6.11, 2.67], "O3": [8.78, 1.59, 7.95], "O4": [4.35, 8.71, 2.46], "O5": [4.2, 3.57, 3.59], "O6": [9.13, 3.8, 9.23], "O7": [7.6, 9.47, 9.8], "O8": [1.07, 7.69, 3.89], "O9": [5.86, 8.81, 6.15], "O10": [7.68, 1.45, 10.52], "O11": [7.83, 4.8, 4.19], "O12": [6.76, 4.52, 10.33], "O13": [4.13, 9.44, 11.27], "O14": [4.54, 1.29, 11.32], "O15": [1.92, 7.58, 10.97], "O16": [0.41, 2.26, 9.18], "O17": [2.06, 2.89, 0.31], "O18": [6.11, 3.83, 1.19], "O19": [1.89, 5.22, 5.14], "O20": [6.24, 3.5, 5.52], "O21": [0.19, 0.56, 0.43], "O22": [4.6, 7.07, 7.99], "O23": [7.41, 7.14, 4.8], "O24": [0.77, 10.2, 3.79], "O25": [3.66, 10.44, 4.67], "O26": [0.07, 10.2, 6.84], "O27": [3.08, 10.4, 7.68], "O28": [3.69, 4.33, 6.91], "O29": [3.76, 1.9, 5.94], "O30": [10.2, -0.07, 9.42], "O31": [2.92, 2.02, 8.66], "O32": [1.68, 2.32, 4.25], "O33": [6.6, 6.89, 9.81], "O34": [0.8, 1.76, 6.66], "O35": [5.22, 6.02, 5.3], "O36": [10.17, 5.62, 4.28], "O37": [10.24, 1.79, 2.98], "O38": [8.07, 9.63, 7.39], "O39": [2.84, 6.3, 2.16], "O40": [9.06, 10.29, 1.9], "O41": [8.75, 6.04, 10.92], "O42": [6.71, 9.46, 3.83], "O43": [2.85, 5.44, 9.22], "O44": [2.15, 10.86, 10.16], "O45": [7.63, 2.49, 3.04], "O46": [9.8, 7.99, 6.16], "O47": [0.65, 5.04, 10.47], "O48": [8.58, 4.92, 1.79], "O49": [0.96, 8.74, 9.03], "O50": [7.55, 6.92, 7.42], "O51": [1.6, 6.89, 7.17], "O52": [6.26, 4.65, 7.89], "O53": [5.37, 1.07, 2.92], "O54": [9.03, 4.99, 6.86], "O55": [10.57, 6.73, 1.85], "O56": [10.1, 6.87, 8.51], "O57": [10.09, 3.06, 0.39], "O58": [6.09, 0.96, 6.67], "O59": [9.24, 8.35, 3.64], "O60": [0.41, 4.04, 2.4], "O61": [6.71, 10.44, 1.16], "O62": [7.72, 7.58, 1.28], "O63": [10.16, 8.82, 0.2], "O64": [8.83, 10.87, 4.72], "O65": [4.8, 6.33, 11.43], "O66": [9.67, 2.81, 5.3], "O67": [4.3, 3.73, 10.22], "O68": [3.55, 7.81, 4.91], "O69": [1.77, 8.99, 1.58], "O70": [2.76, 0.76, 2.15], "O71": [5.67, 1.89, 8.96], "O72": [5.43, 10.08, 8.53], "Zr73": [6.92, 5.76, 0.53], "Zr74": [5.48, 7.71, 4.08], "Zr75": [2.1, 3.29, 6.04], "Zr76": [3.45, 6.35, 6.39], "Zr77": [9.7, 1.86, 10.3], "Zr78": [2.2, 3.52, 9.95], "Zr79": [5.98, 2.73, 10.94], "Zr80": [10.01, 8.99, 7.95], "Zr81": [4.66, 10.47, 6.44], "Zr82": [8.51, 6.56, 3.11], "Zr83": [-0.11, 6.03, 6.3], "Zr84": [7.44, 0.43, 2.96], "Zr85": [0.94, 1.93, 1.68], "Zr86": [8.24, 5.58, 8.99], "Zr87": [8.14, 9.26, 0.3], "Zr88": [8.09, 9.03, 5.37], "Zr89": [9.41, 3.56, 3.41], "Zr90": [4.7, 10.61, 1.38], "Zr91": [6.38, 8.25, 8.31], "Zr92": [7.22, 0.53, 8.55], "Zr93": [1.25, 6.65, 9.27], "Zr94": [5.25, 2.88, 7.09], "Zr95": [7.05, 5.39, 6.02], "Zr96": [2.51, 9.1, 3.61], "Zr97": [10.63, 8.91, 2.32], "Zr98": [10.33, 5.08, 0.46], "Zr99": [10.6, 0.93, 4.9], "Zr100": [3.9, 0.38, 9.58], "Zr101": [9.94, 3.18, 7.4], "Zr102": [0.9, 9.53, 11.03], "Zr103": [3.56, 7.54, 0.77], "Zr104": [1.12, 0.43, 8.23], "Zr105": [6.09, 3.96, 3.24], "Zr106": [1.28, 5.77, 3.23], "Zr107": [3.61, 1.68, 3.81], "Ge108": [4.92, 5.52, 9.45]}}, "gap_in_hse06_ev": 5.35, "gap_in_r2scan_ev": 4.2, "levels": [{"charges": "+1/0", "above_valence_edge_in_hse06_ev": 0.99, "below_conduction_edge_in_hse06_ev": 4.36, "above_valence_edge_in_r2scan_ev": 0.27, "notes_on_hse06": ["Here a carrier lies mainly on the film's atoms beyond the defect's first neighbours at charge +1, in a trap that the film has anyway or that the defect made."]}, {"charges": "0/−1", "above_valence_edge_in_hse06_ev": 4.44, "below_conduction_edge_in_hse06_ev": 0.91, "above_valence_edge_in_r2scan_ev": 3.6}, {"charges": "−1/−2", "above_valence_edge_in_hse06_ev": 2.73, "below_conduction_edge_in_hse06_ev": 2.61, "above_valence_edge_in_r2scan_ev": 1.96}, {"charges": "0/−2", "above_valence_edge_in_hse06_ev": 3.59, "below_conduction_edge_in_hse06_ev": 1.76, "above_valence_edge_in_r2scan_ev": 2.78}], "vertical_levels": [{"from_charge": "−1", "to_charge": "0", "above_valence_edge_in_hse06_ev": 1.85, "below_conduction_edge_in_hse06_ev": 3.5}, {"from_charge": "−1", "to_charge": "−2", "above_valence_edge_in_hse06_ev": 4.47, "below_conduction_edge_in_hse06_ev": 0.88}, {"from_charge": "−2", "to_charge": "−1", "above_valence_edge_in_hse06_ev": 1.23, "below_conduction_edge_in_hse06_ev": 4.12}], "u_by_charge_in_hse06_ev": {"−1": -1.71}, "states_in_hse06": [{"charge": "+1", "unpaired_electrons": 1, "carriers": "some trapped elsewhere in the film", "lowest_of_the_charges_tried_at_fermi_levels": "below 0.99 eV", "formation_energy_in_r2scan_ev": 5.89, "correction_included_in_hse06_ev": -0.01, "bonds_of_the_added_Ge": "O at 1.79, O at 1.80, O at 1.81, O at 1.82, O at 1.92 Å", "atoms_with_most_spin": [{"atom": "O31", "spin": 0.8, "from_the_added_atom_angstrom": 3.7, "bonds": "Zr at 2.13, Zr at 2.26 Å"}, {"atom": "O67", "spin": 0.12, "from_the_added_atom_angstrom": 1.8, "bonds": "Ge at 1.81, Zr at 2.11, Zr at 2.21 Å"}], "unpaired_electrons_tried_in_either_method": [1], "starts": {"HSE06": 3, "r²SCAN": 13}, "largest_force_ev_per_angstrom": 0.027, "relaxed_positions_of_atoms_that_moved_over_0.15_angstrom": {"O5": [4.36, 3.47, 3.26], "O7": [8.06, 9.57, 9.56], "O9": [5.02, 8.46, 6.73], "O10": [7.62, 1.57, 10.42], "O12": [6.33, 4.98, 10.05], "O13": [3.98, 9.6, 11.25], "O14": [4.67, 1.38, 11.33], "O15": [1.87, 7.73, 10.91], "O18": [6.29, 3.93, 0.98], "O20": [6.12, 3.54, 5.3], "O22": [4.72, 6.71, 8.5], "O26": [-0.22, 10.21, 6.88], "O27": [3.08, 10.64, 7.77], "O31": [3.04, 2.27, 8.78], "O32": [1.84, 2.59, 4.2], "O33": [6.71, 7.68, 10.53], "O35": [5.3, 6.07, 5.41], "O38": [7.77, 9.54, 7.22], "O40": [9.0, 10.15, 1.89], "O41": [8.56, 5.77, 10.95], "O42": [6.63, 9.4, 4.12], "O43": [2.71, 5.5, 9.49], "O44": [2.09, 10.98, 10.07], "O46": [9.8, 7.91, 6.38], "O47": [0.49, 5.09, 10.48], "O49": [0.83, 8.83, 8.96], "O50": [7.35, 6.81, 7.67], "O51": [1.71, 6.86, 7.29], "O52": [6.78, 4.22, 7.68], "O54": [9.16, 5.09, 6.88], "O56": [9.94, 7.0, 8.81], "O59": [9.38, 8.29, 3.71], "O61": [6.67, 10.23, 1.14], "O62": [7.9, 7.51, 1.44], "O65": [4.62, 6.36, 11.4], "O68": [3.57, 7.69, 4.74], "O72": [5.49, 10.1, 8.76], "Zr73": [6.85, 5.96, 0.49], "Zr76": [3.66, 6.52, 6.53], "Zr78": [1.96, 3.61, 10.05], "Zr79": [5.97, 2.85, 10.76], "Zr80": [9.7, 9.0, 8.22], "Zr87": [8.08, 9.09, 0.18], "Zr88": [8.33, 8.98, 5.34], "Zr91": [6.27, 8.2, 8.57], "Zr92": [7.17, 0.58, 8.41], "Zr93": [1.12, 6.77, 9.31], "Zr103": [3.42, 7.64, 0.8], "Zr104": [0.95, 0.32, 8.17], "Zr105": [6.23, 3.91, 3.09], "Ge108": [4.5, 5.51, 9.81]}}, {"charge": "0", "unpaired_electrons": 0, "lowest_of_the_charges_tried_at_fermi_levels": "above 0.99 eV and below 3.59 eV", "formation_energy_in_r2scan_ev": 6.16, "bonds_of_the_added_Ge": "O at 1.79, O at 1.79, O at 1.80, O at 1.83, O at 1.93 Å", "unpaired_electrons_tried_in_either_method": [0], "starts": {"HSE06": 1, "r²SCAN": 12}, "largest_force_ev_per_angstrom": 0.024, "relaxed_positions_of_atoms_that_moved_over_0.15_angstrom": {"O5": [4.4, 3.46, 3.21], "O7": [8.1, 9.58, 9.58], "O9": [5.11, 8.45, 6.71], "O10": [7.62, 1.55, 10.42], "O12": [6.37, 5.0, 10.05], "O13": [3.97, 9.54, 11.31], "O14": [4.69, 1.38, 11.31], "O18": [6.34, 3.92, 0.97], "O19": [1.97, 5.32, 5.23], "O20": [6.13, 3.53, 5.29], "O22": [4.73, 6.73, 8.52], "O26": [-0.13, 10.25, 6.94], "O32": [1.9, 2.68, 4.22], "O33": [6.75, 7.68, 10.54], "O37": [10.44, 1.77, 3.06], "O38": [7.8, 9.54, 7.24], "O40": [9.0, 10.14, 1.91], "O41": [8.59, 5.78, 10.97], "O42": [6.63, 9.38, 4.14], "O43": [2.74, 5.48, 9.46], "O45": [7.72, 2.35, 2.96], "O46": [9.84, 7.93, 6.38], "O48": [8.67, 4.85, 1.91], "O50": [7.34, 6.8, 7.67], "O51": [1.71, 6.86, 7.31], "O52": [6.78, 4.2, 7.67], "O53": [5.4, 0.91, 2.94], "O54": [9.17, 5.09, 6.88], "O56": [9.95, 7.0, 8.8], "O59": [9.38, 8.26, 3.73], "O61": [6.67, 10.22, 1.15], "O62": [7.92, 7.5, 1.46], "O65": [4.65, 6.37, 11.42], "O68": [3.58, 7.7, 4.8], "O72": [5.49, 10.11, 8.79], "Zr73": [6.88, 5.96, 0.49], "Zr76": [3.66, 6.5, 6.56], "Zr78": [2.04, 3.54, 9.9], "Zr79": [5.99, 2.87, 10.75], "Zr80": [9.77, 9.05, 8.23], "Zr83": [0.05, 6.05, 6.28], "Zr87": [8.1, 9.08, 0.19], "Zr88": [8.32, 8.94, 5.36], "Zr91": [6.3, 8.22, 8.57], "Zr93": [1.13, 6.73, 9.34], "Zr103": [3.44, 7.65, 0.81], "Zr105": [6.27, 3.88, 3.09], "Ge108": [4.53, 5.52, 9.83]}}, {"charge": "−1", "unpaired_electrons": 1, "carriers": "on or beside the defect", "formation_energy_in_r2scan_ev": 9.76, "correction_included_in_hse06_ev": 0.14, "bonds_of_the_added_Ge": "O at 1.80, O at 1.84, O at 1.85, O at 2.09 Å", "atoms_with_most_spin": [{"atom": "Ge108", "spin": 0.46}, {"atom": "O22", "spin": 0.12, "from_the_added_atom_angstrom": 2.6, "bonds": "Zr at 1.98, Zr at 2.05 Å"}, {"atom": "O12", "spin": 0.12, "from_the_added_atom_angstrom": 2.1, "bonds": "Ge at 2.09, Zr at 2.15, Zr at 2.17, Zr at 2.19 Å"}], "other_minima": [{"uncorrected_energy_over_this_in_hse06_ev": 0.15, "unpaired_electrons": 1}], "unpaired_electrons_tried_in_either_method": [1], "starts": {"HSE06": 2, "r²SCAN": 15}, "largest_force_ev_per_angstrom": 0.038, "relaxed_positions_of_atoms_that_moved_over_0.15_angstrom": {"O5": [4.36, 3.49, 3.24], "O7": [8.11, 9.59, 9.6], "O12": [6.52, 4.83, 10.17], "O18": [6.3, 3.86, 1.04], "O20": [6.06, 3.58, 5.32], "O22": [4.38, 7.35, 8.04], "O32": [1.87, 2.58, 4.17], "O33": [6.7, 7.62, 10.48], "O35": [5.23, 6.12, 5.48], "O37": [10.37, 1.77, 3.04], "O38": [8.06, 9.79, 7.23], "O40": [9.05, 10.14, 1.83], "O41": [8.65, 5.87, 10.96], "O42": [6.78, 9.35, 3.75], "O46": [9.71, 7.95, 6.35], "O50": [7.25, 6.82, 7.7], "O52": [6.71, 4.24, 7.7], "O53": [5.42, 0.92, 2.88], "O56": [9.96, 6.97, 8.74], "O61": [6.71, 10.26, 1.04], "O62": [7.91, 7.49, 1.42], "O67": [4.19, 3.75, 10.33], "Zr79": [5.99, 2.82, 10.81], "Zr80": [9.78, 9.05, 8.18], "Zr84": [7.45, 0.3, 2.86], "Zr87": [8.12, 9.06, 0.15], "Zr91": [6.11, 8.13, 8.62], "Zr99": [10.5, 0.81, 4.98], "Zr105": [6.24, 3.92, 3.12], "Ge108": [4.55, 5.44, 9.83]}}, {"charge": "−2", "unpaired_electrons": 0, "carriers": "on or beside the defect", "lowest_of_the_charges_tried_at_fermi_levels": "above 3.59 eV", "formation_energy_in_r2scan_ev": 11.72, "correction_included_in_hse06_ev": 0.42, "bonds_of_the_added_Ge": "O at 1.82, O at 1.88, O at 1.94, Zr at 2.87 Å", "unpaired_electrons_tried_in_either_method": [0, 2], "starts": {"HSE06": 1, "r²SCAN": 19}, "largest_force_ev_per_angstrom": 0.007, "relaxed_positions_of_atoms_that_moved_over_0.15_angstrom": {"O5": [4.32, 3.47, 3.32], "O7": [8.19, 9.61, 9.61], "O9": [5.9, 8.86, 5.99], "O10": [7.67, 1.59, 10.45], "O12": [6.73, 4.74, 10.29], "O20": [6.03, 3.53, 5.38], "O22": [4.12, 7.61, 7.79], "O30": [10.34, 0.05, 9.44], "O32": [1.83, 2.5, 4.15], "O33": [6.69, 7.63, 10.55], "O35": [5.22, 6.11, 5.48], "O38": [8.13, 9.88, 7.19], "O40": [9.05, 10.14, 1.82], "O42": [6.79, 9.32, 3.71], "O46": [9.66, 7.97, 6.35], "O50": [7.15, 6.8, 7.76], "O52": [6.63, 4.21, 7.75], "O53": [5.41, 0.91, 2.88], "O56": [9.97, 6.95, 8.68], "O61": [6.72, 10.27, 1.02], "O62": [7.91, 7.49, 1.45], "O65": [4.68, 6.27, 11.55], "O72": [5.55, 9.98, 8.68], "Zr79": [6.01, 2.86, 10.81], "Zr80": [9.79, 9.07, 8.16], "Zr84": [7.45, 0.28, 2.84], "Zr87": [8.11, 9.03, 0.13], "Zr91": [5.86, 7.93, 8.69], "Zr99": [10.5, 0.82, 4.97], "Zr105": [6.2, 3.89, 3.15], "Ge108": [4.59, 5.59, 9.74]}}]}